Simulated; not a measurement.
{"formula": "Cd5SeS4", "space_group": "R3m", "property": "lattice thermal conductivity", "of": {"temperature_K": 600}, "method": {"name": "the phonons' Boltzmann equation with three-phonon, four-phonon and isotope scattering, and wave-like tunnelling between branches, on forces from r²SCAN+rVV10", "program": "The DFT code, phono3py 4.13 and FourPhonon 1.3, with our own scripts for the force constants", "known_error": "In our tests near 300 K, some in PBEsol, crystals that were too anharmonic for this method or had imaginary modes came out at 0.3 to 4 times the measured value."}, "notes": ["Se and S are ordered here on sites with like surroundings, over which a real sample may mix them at random. The conductivity is the ordered model's. Scattering by disorder is left out, so the disordered alloy's may be several times lower, above all where it mixes unlike masses.", "An element's sites are numbered in the order in which the structure lists them.", "Wavevectors q are in the reciprocal axes of the conventional cell.", "The remaining notes are on the crystal's structure and ground state.", "The gap in r²SCAN+rVV10 is typically 20 to 30% too narrow, by our tests."], "caution": "Some of these results are doubtful; see the notes after them.", "values": {"conductivity_W_per_m_K": null}, "structure": {"cell": {"a": 4.171, "c": 51.13}, "sites": [["Cd", "3a", 0, 0, 0], ["Cd", "3a", 0, 0, 0.1965], ["Cd", "3a", 0, 0, 0.3987], ["Cd", "3a", 0, 0, 0.5955], ["Cd", "3a", 0, 0, 0.7976], ["Se", "3a", 0, 0, 0.6471], ["S", "3a", 0, 0, 0.0494], ["S", "3a", 0, 0, 0.2461], ["S", "3a", 0, 0, 0.4483], ["S", "3a", 0, 0, 0.8472]], "relaxed_in": "r²SCAN+rVV10", "starting_structure": "a calculated one from the Alexandria database"}, "ground_state": {"method": "r²SCAN+rVV10", "program": "dft", "energy_above_hull_meV_per_atom": 7, "magnetic_order": "none"}, "notes_on_the_results": {"notes": ["The conductivity isn't settled, since in displacements as large as thermal motion's at 600 K the cubic forces are 34.4% of the harmonic ones, and we trust force constants of the lattice at rest only up to 30%. Its phonons' widths are on average 3.8% of their frequencies. The fitted force constants give no imaginary phonon.", "The solution itself came to 2.50 W/(m K), as a mean over directions. That and the figures below may be far off, and count as no values. In our tests, crystals that were too anharmonic mostly came out at 0.4 to 0.9 times their measured conductivities, but CuI at 4 times. The force constants were fitted to the forces in 142 randomly displaced supercells, with Born charges found by perturbation theory with r²SCAN.", "By direction, the solution came to 2.65 W/(m K) in the plane of a and b, and 2.21 along c.", "The heat capacity is 1.59 MJ/(m³ K). In displacements as large as classical thermal motion's, the cubic forces are 34% of the harmonic ones. The strongest bonds set that figure, which says little of a loosely held atom. Over all the modes, most of which carry little heat, the phonons' widths are on average 3.8% of their frequencies, and would be 1.6% without four-phonon scattering. Four-phonon collisions make 47% of the scattering of those that carry the heat.", "Half of the heat is carried by phonons below 33 cm⁻¹, and nine tenths below 84, in a spectrum that reaches 299 and whose widest gap runs from 146 to 180. Half is carried by free paths of over 32 nm, in modes that hold 1.2% of the heat capacity. Half is carried by phonons that are faster than 1.8 km/s, and half by those that live longer than 16 ps. These medians follow whichever modes still carry the heat, so more scattering can raise them.", "By frequency, in steps of 20 cm⁻¹ from zero, the shares of the heat are 18, 42, 21, 8, 2 and 4%, with 4% above 120. By branch, counted from the lowest at each wavevector, the first 6 carry 19, 19, 13, 5, 5 and 5%, and the other 24 together 34%.", "These are the 8 modes with the largest shares of the heat on this mesh of 867 wavevectors, each with its number of equivalent wavevectors, its frequency, speed and lifetime, and their joint share: branch 3 at q = (1/17, 0, 0), ×6, 24 cm⁻¹, 4.2 km/s, 50 ps, 6.9%; branch 1 at q = (1/17, 0, 0), ×6, 9 cm⁻¹, 1.9 km/s, 130 ps, 3.6%; branch 2 at q = (1/17, 0, 0), ×6, 10 cm⁻¹, 1.9 km/s, 130 ps, 3.6%; branch 2 at q = (0, 1/17, 1), ×6, 20 cm⁻¹, 2.4 km/s, 52 ps, 2.4%; branch 1 at q = (1/17, 1/17, 1), ×12, 19 cm⁻¹, 1.8 km/s, 49 ps, 1.9%; branch 6 at q = (1/17, 0, 1), ×6, 33 cm⁻¹, 3.5 km/s, 18 ps, 1.9%; branch 5 at q = (0, 0, 1), a wave that triples the cell, ×2, 29 cm⁻¹, 4.3 km/s, 26 ps, 1.8%; branch 1 at q = (1/17, 0, 1), ×6, 16 cm⁻¹, 1.9 km/s, 61 ps, 1.7%. The modes nearest Γ also stand for the longer waves that the mesh misses, so their shares, and those of the lowest frequencies, depend on the mesh. The four-phonon rates are sampled at random, so the lifetime and share of a mode that is scattered mostly that way can be far off.", "It would be 135% higher without four-phonon scattering, 1% higher with one isotope of each element, and 1% lower by relaxation times, which treat every collision as resisting the flow. The rise without four-phonon scattering is more than those collisions' share suggests, partly since it rests on modes with little other scattering, which are sampled coarsely. Tunnelling between modes gives 7% of it, or 0.18 W/(m K), which is left out of the shares of the heat above. Our own correction for the longest sound waves, which phono3py's mesh samples poorly, gives 10% of the conductivity. In grains of 100 nm, whose walls scatter every phonon, it is 1.76 W/(m K), or 70% as much. Of the heat in those grains, tunnelling aside, half is carried below 41 cm⁻¹ and nine tenths below 105, and the lowest three branches carry 39%. With the bulk crystal's tunnelling, the conductivity within such a grain is 1.92 W/(m K) along a, 1.92 along b and 1.44 along c. Tunnelling isn't calculated again for the mean values without four-phonon scattering, with one isotope of each element and in grains, but is held at 0.18 W/(m K).", "By the fitted force constants, the lowest optical mode at Γ is 25 cm⁻¹, moving the atoms mostly perpendicular to c, with 71% of its kinetic energy on Cd (33% on Cd1 and 21% on Cd2) and 20% on Se; and the lowest mode of the waves that double the cell, at q = (0, 0, 3/2), is 15 cm⁻¹, moving the atoms mostly perpendicular to c, with 70% of its kinetic energy on Cd (27% on Cd1 and 26% on Cd3), 18% on Se and 12% on S. Under 40 cm⁻¹ the fit can be off by tens of cm⁻¹, and can hide a weak instability.", "A separate calculation of its harmonic spectrum, by frozen waves, found no imaginary mode at its own wavevectors."]}, "run_times": {"this_property": ["Drawing of randomly displaced supercells: 1 s on 4 vCPUs (AMD EPYC).", "r²SCAN+rVV10 single point, 142 runs: from 8 s (30 atoms, 9 k-points) to 54 s (50 atoms, 24 k-points) on 16 vCPUs (AMD EPYC), summing to 32 min.", "r²SCAN+rVV10 single point, 4 runs (40 atoms, 4 k-points): 16 to 24 s each on 4 vCPUs (AMD EPYC), summing to 77 s.", "r²SCAN DFPT permittivity and Born charges with their ground state (10 atoms, 121 k-points, further k-points of its own for the field's response): 65 s on 16 vCPUs (AMD EPYC).", "phono3py and FourPhonon, phonon Boltzmann transport with three-phonon scattering and randomly sampled four-phonon processes, after a fit of force constants to given forces (10 atoms, 867 three-phonon q-points): 3.8 min on 16 vCPUs (Intel Xeon).", "Together these used 10 vCPU-hours."]}}